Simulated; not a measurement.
{"formula": "Li4SnS4", "space_group": "Pnma", "property": "Seebeck coefficient against doping and temperature", "of": {"carriers": "electrons"}, "method": {"name": "Boltzmann equation at a constant relaxation time, on r²SCAN's bands with spin–orbit coupling", "program": "The DFT code and BoltzTraP2 26.3.1", "known_error": "In our only tests with gaps over 1 eV in r²SCAN, on three oxides and TiCoSb, whose gaps reach 2.2 eV, it fell short of all 14 measured coefficients, typically by a third. Our checks add no k-points between the lines that a note describes, so a value can occasionally be off by several times what they show, above all where many bands cross near an edge, as in a supercell."}, "notes": ["Each mass is that of one parabolic band with as many electrons and the same conductivity or Seebeck coefficient.", "While one sign of carrier conducts, the coefficient depends on how the relaxation time changes with energy, and not on its length. The second set of values has scattering in proportion to the density of states, which in doped crystals missed measurements by more, nearly always falling short, and sometimes had the wrong sign.", "The highest power factor is sought among the dopings of 10¹⁷ to 10²¹ per cm³ that give the coefficient the carriers' own sign, and leave the Fermi level within 0.5 eV of the gap.", "Doping only moves the Fermi level in the static crystal's bands, which is crude at 10²¹ per cm³. Phonon drag and polarons are left out, and whether the crystal can be so doped or so heated isn't calculated.", "The remaining notes are on the crystal's structure and ground state.", "The gap in r²SCAN is typically 20 to 30% too narrow, by our tests."], "caution": "Some of these results are doubtful; see the notes after them.", "structure": {"cell": {"a": 14.254, "b": 7.89, "c": 6.349}, "sites": [["Li", "4a", 0, 0, 0], ["Li", "4c", 0.0911, 0.25, 0.3732], ["Li", "8d", 0.1775, 0.5041, 0.822], ["Sn", "4c", 0.4084, 0.25, 0.8578], ["S", "4c", 0.0692, 0.25, 0.7648], ["S", "4c", 0.418, 0.25, 0.2342], ["S", "8d", 0.1603, 0.0003, 0.2135]], "relaxed_in": "r²SCAN", "starting_structure": "a calculated one from the Materials Project"}, "values": {"net_doping_per_cm3": [1e+18, 1e+19, 1e+20, 1e+21], "seebeck_coefficient_microvolt_per_K": {"300 K": [-627, -430, -239, -64], "600 K": [-693, -495, -297, -97], "900 K": [-719, -521, -322, -118]}, "seebeck_coefficient_with_scattering_by_density_of_states_microvolt_per_K": {"300 K": [-528, -335, -174, -91], "600 K": [-679, -481, -292, -123], "900 K": [-728, -530, -334, -139]}, "seebeck_coefficient_by_axis_microvolt_per_K": {"a": {"300 K": [-572, -375, -182, 24], "600 K": [-622, -423, -223, -1], "900 K": [-643, -444, -244, -21]}, "b": {"300 K": [-642, -444, -252, -70], "600 K": [-703, -505, -306, -103], "900 K": [-726, -528, -329, -122]}, "c": {"300 K": [-571, -374, -182, 12], "600 K": [-627, -429, -230, -21], "900 K": [-654, -455, -256, -49]}}, "conductivity_over_relaxation_time_1e18_per_ohm_m_s": {"300 K": [0.027, 0.27, 2.6, 21], "600 K": [0.023, 0.23, 2.3, 20], "900 K": [0.021, 0.21, 2.1, 19]}, "conductivity_over_relaxation_time_by_axis_1e18_per_ohm_m_s": {"a": {"300 K": [0.0096, 0.095, 0.83, 2.6], "600 K": [0.0049, 0.048, 0.44, 1.9], "900 K": [0.0031, 0.031, 0.29, 1.5]}, "b": {"300 K": [0.065, 0.65, 6.4, 59], "600 K": [0.06, 0.6, 6.0, 56], "900 K": [0.057, 0.57, 5.7, 53]}, "c": {"300 K": [0.0074, 0.073, 0.63, 2.1], "600 K": [0.0038, 0.038, 0.35, 1.6], "900 K": [0.0025, 0.025, 0.24, 1.3]}}, "fermi_level_above_the_conduction_band_bottom_eV": {"300 K": [-0.11, -0.05, 0.01, 0.12], "600 K": [-0.29, -0.17, -0.05, 0.12], "900 K": [-0.48, -0.31, -0.12, 0.11]}, "conductivity_mass_in_electron_masses": {"300 K": [1.0, 1.0, 1.1, 1.3], "600 K": [1.2, 1.2, 1.2, 1.4], "900 K": [1.3, 1.4, 1.4, 1.5]}, "seebeck_mass_in_electron_masses": {"300 K": [2.8, 2.8, 2.9, 2.2], "600 K": [2.4, 2.4, 2.3, 1.7], "900 K": [1.9, 1.9, 1.9, 1.5]}, "highest_power_factor_over_relaxation_time_1e10_W_per_m_K2_s": {"300 K": 18, "600 K": 27, "900 K": 32}, "doping_at_that_power_factor_per_cm3": {"300 K": 3e+20, "600 K": 4e+20, "900 K": 5e+20}, "seebeck_coefficient_at_that_power_factor_microvolt_per_K": {"300 K": -165, "600 K": -182, "900 K": -187}, "gap_of_these_bands_eV": 2.86}, "ground_state": {"method": "r²SCAN", "program": "dft", "energy_above_hull_meV_per_atom": 0, "magnetic_order": "none"}, "notes_on_the_results": {"notes": ["The bands have a gap of 2.86 eV, against a gap of 2.87 eV without spin–orbit coupling.", "The sums count the calculated bands' states within 1.2 eV of the band edges, with BoltzTraP2's limit on the Fermi function's argument (fd._FD_XMAX) set to 60. For the second set, our script finds the mean squared velocity at each energy in bins of 0.005 meV, on up to eight randomly shifted k-meshes.", "BoltzTraP2 interpolated the bands from 612 k-points that symmetry leaves distinct, and misses further points near the edges by about 1 meV. The crystal's lattice planes lie up to 14.3 Å apart, so each k-point near a band edge was put on a line of 16 across the zone, at right angles to those planes. As a check, the sums were repeated with lines of half as many, and with a Fourier series that is smoother from one line to the next, each time with other random shifts. That changes the given tables of Seebeck coefficients and conductivities by 2% or less, with a coefficient's size taken as at least 86 μV/K and at most 500.", "The values without an axis are for grains of all orientations side by side. It can conduct under 5% as well along a and along c as it does at best, so the coefficient there is of little use.", "The remaining notes are on the crystal's structure and ground state.", "Learned potentials relaxed some other structures of this formula and put them higher, and DFT didn't calculate them, so one may still be lower."]}, "run_times": {"this_property": ["r²SCAN+SOC single point with band energies, 3 runs (36 atoms, 18 k-points): from 33 s (bands at 18 k-points) to 3.2 min (bands at 86 k-points) on 16 vCPUs (Intel Xeon), summing to 6.6 min.", "r²SCAN+SOC single point with band energies, 3 runs (36 atoms, 18 k-points): from 6.0 min (bands at 140 k-points) to 6.9 min (bands at 141 k-points) on 16 vCPUs (Intel Xeon), summing to 20 min.", "BoltzTraP2, band interpolation and Boltzmann transport, 3 runs (36 atoms, 26 bands): from 17 s (321 irreducible k-points) to 29 s (612 irreducible k-points) on 4 vCPUs (AMD EPYC), summing to 72 s.", "Together these used 7.0 vCPU-hours."]}}